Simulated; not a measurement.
{"formula": "La3Pt2Al9", "space_group": "Immm", "property": "orbital make-up of the electronic states", "method": {"name": "r²SCAN, with Löwdin's projections of the states", "program": "our DFT code", "known_error": "In our tests on 61 crystals, our DFT code and VASP agreed within 0.05 eV on a centre and 1 point on a share nine times in ten, but another choice of orbitals often changes a share by 10 to 60% of itself, and typically moves a centre by 0.1 eV, or by 0.3 for an early metal's d and 0.7 for a metal's p."}, "notes": ["Our DFT code projects the states on free atoms' orbitals, made orthogonal by Löwdin's method, and our own script averages over energy, so counts and shares are approximate.", "A shell's centre is the mean energy of the middle 80% of its filled states, over all its element's atoms, and its marks are the means around their 10% and 90% points. Its count includes its share of the bonds, so a formally empty shell has one too.", "Energies are from the Fermi level, and states are counted down to −12 eV, or −17 for La 5d and Al 3p. A shell may have gaps between its marks, so its centre is a mean and needn't be a level. Weight in a distant band can pull a mark far out, and the centre too.", "Densities of states are of both spins, and are converged to about 5%, except beside narrow peaks and in dips. Those at the Fermi level are averaged over about 0.1 eV, so beside a steep edge they take in its tail.", "The rest of the states lies in shells that aren't named, such as most elements' outer s, or in no orbital, as between the atoms. Most metals' empty p shells aren't projected on, so their neighbours' counts and shares take in part of that weight.", "The d shell of La is wide enough to take in part of the neighbours' states, so its weight in the filled states and at the Fermi level can be too high.", "The f shell of La is empty in the free atom, so its count is mixed in from other states, and its weight in the filled states and at the Fermi level depends much on the projection.", "These states are calculated without spin–orbit coupling, which would split Pt 5d."], "values": {"filled_shells": {"La 5d": {"electrons_per_atom": 2.4, "centre_eV": -2.16, "lower_mark_eV": -6.1, "upper_mark_eV": -0.3}, "La 4f": {"electrons_per_atom": 0.1, "centre_eV": -1.7, "lower_mark_eV": -4.6, "upper_mark_eV": -0.2}, "Pt 5d": {"electrons_per_atom": 9.0, "centre_eV": -3.88, "lower_mark_eV": -5.5, "upper_mark_eV": -2.1}, "Al 3p": {"electrons_per_atom": 2.2, "centre_eV": -3.04, "lower_mark_eV": -8.0, "upper_mark_eV": -0.6}}, "states_at_the_fermi_level_per_eV_per_atom": 0.39, "mean_states_per_eV_per_atom_in_ranges_from_the_fermi_level": {"−1.5 to 0 eV": 0.56, "−0.3 to 0 eV": 0.53, "0 to 0.3 eV": 0.33, "0 to 1.5 eV": 0.35}, "shares_at_the_fermi_level_percent": {"La 5d": 42, "Al 3p": 37, "Pt 5d": 6, "La 4f": 3, "the rest": 12}, "states_at_the_fermi_level_per_eV_per_atom_of_its_element": {"La 5d": 0.77, "La 4f": 0.058, "Pt 5d": 0.17, "Al 3p": 0.23}}, "structure": {"cell": {"a": 4.389, "b": 10.274, "c": 12.673}, "sites": [["La", "2a", 0, 0, 0], ["La", "4i", 0, 0, 0.3142], ["Pt", "4h", 0, 0.2228, 0.5], ["Al", "2d", 0.5, 0, 0.5], ["Al", "8l", 0, 0.2803, 0.1195], ["Al", "8l", 0, 0.3628, 0.3354]], "relaxed_in": "r²SCAN", "starting_structure": "a calculated one from the Alexandria database"}, "ground_state": {"method": "r²SCAN", "program": "our DFT code", "energy_above_hull_meV_per_atom": 70, "magnetic_order": "none"}, "notes_on_the_results": {"notes": ["Within 1.5 eV of the Fermi level the density of states, per eV and atom and averaged over about 0.1 eV, is highest (0.64) at −0.65 eV. It stays above half of that from −2.33 to +0.18 eV, which reaches beyond those 1.5 eV. Within 1.5 eV of the Fermi level it is lowest (0.27) at +0.60 eV."]}, "run_times": {"this_property": ["Our DFT code, r²SCAN single point with density of states (14 atoms, 9×9×9 k-mesh, 16×16×16 k-mesh for the density of states): 68 s on 16 vCPUs (AMD EPYC)."]}}